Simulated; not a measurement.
{"formula": "CsScS2", "space_group": "R-3m", "property": "effective masses", "method": {"name": "r²SCAN+rVV10 without spin–orbit coupling or phonons, as the bare bands' conductivity masses, averaged over each edge's carriers at 300 K", "program": "The DFT code and BoltzTraP2 26.3.1", "known_error": "In our tests against HSE06 with spin–orbit coupling, r²SCAN's mean masses were 8% off for the electrons of 12 semiconductors and 13% off for the holes of nine, which were mostly too light."}, "notes": ["A carrier's mass is the harmonic mean over directions.", "The distance to the next band is the least at one k-point, among the states within 0.1 eV of the edge.", "Spin–orbit coupling splits a degenerate valence top, and can make the holes' density-of-states mass lighter.", "Coordinates of k are in the reciprocal axes of the conventional cell.", "The remaining notes are on the crystal's structure and ground state.", "The gap in r²SCAN+rVV10 is typically 20 to 30% too narrow, by our tests."], "values": {"electron_mass_mₑ": 0.55, "electron_masses_by_direction_mₑ": {"in the ab plane": 0.5, "along c": 0.66}, "electron_density_of_states_mass_mₑ": 1.4, "effective_density_of_conduction_states_at_300_K_per_cm3": 3.9e+19, "conduction_bottom_at": "zone-boundary point k = (0, 0.5, 1)", "distance_to_the_next_conduction_band_eV": 1.65, "hole_mass_mₑ": 0.81, "hole_masses_by_direction_mₑ": {"in the ab plane": 0.57, "along c": 5.4}, "hole_density_of_states_mass_mₑ": 1.8, "effective_density_of_valence_states_at_300_K_per_cm3": 5.8e+19, "valence_top_at": "Γ", "distance_to_the_next_valence_band_eV": 0.0}, "structure": {"cell": {"a": 3.854, "c": 23.783}, "sites": [["Cs", "3a", 0, 0, 0], ["Sc", "3b", 0, 0, 0.5], ["S", "6c", 0, 0, 0.2249]], "relaxed_in": "r²SCAN+rVV10", "starting_structure": "a calculated one from the Alexandria database"}, "ground_state": {"method": "r²SCAN+rVV10", "program": "dft", "energy_above_hull_meV_per_atom": 0, "magnetic_order": "none"}, "notes_on_the_results": {"notes": ["Two bands meet at the valence top, to within 5 meV."]}, "run_times": {"this_property": ["r²SCAN+rVV10 single point with band energies, 7 runs (4 atoms, 100 k-points): from 3 s (bands at 1 k-point) to 8 s (bands at 254 k-points) on 4 vCPUs (AMD EPYC), summing to 44 s.", "BoltzTraP2, band interpolation and Boltzmann transport (4 atoms, 4 bands, 718 irreducible k-points): 33 s on 4 vCPUs (Intel Xeon).", "Together these used 5.1 vCPU-minutes."]}}